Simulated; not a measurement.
{"series": "Pt(CH3)2(Cp)* (Cp is cyclopentadienyl, C5H5), on the clean faces of conductors", "what_changes": "the face", "about": "These values are gathered from the members' own records, and the series may have further members that aren't given here. A pair of members is compared in the methods that have both. The methods disagree on it if two put it in opposite orders, each by more than any stated margin, and it's otherwise too close to tell if one is within that margin. Signs are counted likewise. A percentage is null where the mean size is within the margin. Agreement between methods doesn't show that they're right.", "quantities": [{"quantity": "the energy of Pt(solid) + 7 CH4(g) → Pt(CH3)2(Cp)* + 8.5 H2(g), in eV", "methods_and_checks": ["Plane-wave PAW DFT. rev-vdW-DF2 made the structures and vibrations, from starts that learned potentials proposed, and r²SCAN+rVV10, optB88-vdW and RPBE are single points on those structures. optB88-vdW is close kin to rev-vdW-DF2, so their agreement shows little, and RPBE has no dispersion, so it binds large fragments too weakly. A star marks what is adsorbed. Each fragment is alone in its cell on a clean face, where a film that grows is crowded and rough. Energies are electronic, with no zero-point energy unless they say so. Against 9 binding energies of H, O and small molecules on Ru, Rh and Ir, derived from measurements, the mean absolute error was 0.33 eV (29% of the mean size) in rev-vdW-DF2, 0.49 (43%) in r²SCAN+rVV10, 0.33 (29%) in optB88-vdW and 0.29 (25%) in RPBE. In rev-vdW-DF2, all of them were too strong. RPBE's error is mostly that of NH₃ and two alkanes, which it binds too weakly or not at all. In rev-vdW-DF2, 7 differences between them of over 0.2 eV (0.61 on average) were 25% off, and 100% had the right sign. So rev-vdW-DF2 missed our pass mark (0.2 eV and 25%, with differences under 50% off and 85% right in sign). Trends between faces are barely tested. No measured case had a halogen, a precursor or a large ligand, or was on Mo or a compound. In all 26 whole reactions that were checked against tabulated enthalpies (of metal halides, carbonyls and RuO₄), all four methods put the way from the gaseous precursor to the film too far uphill, by a mean 1.6 to 1.9 eV a molecule (47% to 57% of the mean size). Their spread doesn't show this error, and how it's shared among the steps is unknown."], "members": [{"member": "Pt(111)", "note": "It has a ring that lies on the slab, and holds its Pt by only one carbon, so it's well on the way to splitting.", "rev-vdW-DF2": 5.67, "r²SCAN+rVV10": 5.98, "optB88-vdW": 5.7, "RPBE": 8.29}, {"member": "PtSi(011)", "rev-vdW-DF2": 6.1, "r²SCAN+rVV10": 6.56, "optB88-vdW": 6.04, "RPBE": 8.22}], "agreement": {"margin": 0.05, "all methods but RPBE": {"on_each_member's_sign": {"agree": 2, "disagree": 0}, "on_each_pair's_order": {"agree": 1, "disagree": 0}}, "all methods": {"on_each_member's_sign": {"agree": 2, "disagree": 0}, "on_each_pair's_order": {"agree": 0, "disagree": 1}}, "r²SCAN+rVV10 against rev-vdW-DF2": {"on_each_member's_sign": {"agree": 2, "disagree": 0}, "on_each_pair's_order": {"agree": 1, "disagree": 0}, "mean_difference": 0.385, "mean_absolute_difference_as_percent_of_the_mean_size": 6.5, "mean_absolute_difference_in_changes_between_members_as_percent_of_their_mean_size": 34.9}, "optB88-vdW against rev-vdW-DF2": {"on_each_member's_sign": {"agree": 2, "disagree": 0}, "on_each_pair's_order": {"agree": 1, "disagree": 0}, "mean_difference": -0.015, "mean_absolute_difference_as_percent_of_the_mean_size": 0.8, "mean_absolute_difference_in_changes_between_members_as_percent_of_their_mean_size": 20.9}, "RPBE against rev-vdW-DF2": {"on_each_member's_sign": {"agree": 2, "disagree": 0}, "on_each_pair's_order": {"agree": 0, "disagree": 1}, "mean_difference": 2.37, "mean_absolute_difference_as_percent_of_the_mean_size": 40.3, "mean_absolute_difference_in_changes_between_members_as_percent_of_their_mean_size": 116.3}}}]}